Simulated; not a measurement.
{"material": "K(110) on SrF₂(111) (fluorite structure)", "family": "metal films on oxides and halides", "design": {"metal": "K(110)", "substrate": "SrF2(111)"}, "interface": "K(110) on SrF₂(111) (fluorite structure)", "metal_structure": "bcc", "model": "A clean film on a clean face, at 0 K. It is strained to a common cell with at least six of its atoms to a layer, and never to a smaller one or a multiple of that, even where the two lattices match, so it usually meets the face at many different sites. The work of adhesion is the work to part them, or twice the metal's surface energy if that is less. The contact angle follows from it by the Young–Dupré equation.", "method": "r²SCAN+rVV10 with PAW at 450 eV, in the DFT code. The learned potential PET-MAD searched for the face's reconstruction and the film's placing, and DFT relaxed the lowest that it found, with the ceramic's lower half held and the film's outer layers rigid. There is no dipole correction. Each material's crystal and surface energy, and an insulator's band edges, were calculated once beforehand, and aren't among this design's timed runs.", "check_against_measurements": {"summary": "The work of adhesion was compared with published wetting, mostly read at second hand (Harding 1970, Ogino 1973, Li 1992, Gladkikh 2015, and others). Nearly all is of liquid drops, whose works were divided by 0.78, the median ratio of the liquids' measured tensions to the calculated surface energies. On 46 pairs, changes were 0.73 J/m² off, against 0.84 for predicting none, but changes of substrate alone were no better than predicting none, and Fe, Co and Ni on silica came out about 1 J/m² too low. So the least change is supported only for a change of metal. A single contact angle, fitted to all pairs, does better, at 0.60. Pairs that reacted in the laboratory were left out, though some are allowed here, such as Ti on MgO. The angle was not scored, and the height and the barrier are unchecked. Three pairs that were found later, on Y₂O₃ and BaTiO₃, were missed by 0.4 to 0.6 J/m², and leave those figures nearly as they are. Only 16 of the listed crystals were compared, so the rest are unchecked, as are films of Sb, Bi and compounds.", "properties": {"work of adhesion": {"bar": "missed, with an error in a change of 0.73 J/m² where at most 0.45 was allowed, and 73% of signs right where 80% were needed", "least_change_taken_as_resolved": "0.8 J/m²"}}, "failed": {"a work of adhesion's change between two substrates": "an error in a change of 0.68 J/m², against a bar of 0.45 and 0.60 for predicting no change"}}, "work_of_adhesion_J_per_m2": 0.2, "work_to_part_J_per_m2": 0.2, "work_to_part_before_sides_relax_J_per_m2": 0.23, "work_to_part_by_PET_MAD_J_per_m2": 0.31, "given_back_as_sides_relax_J_per_m2": {"film": 0.01, "ceramic": 0.02}, "contact_angle_degrees": 59, "metal_surface_energy_J_per_m2": 0.13, "ceramic_surface_energy_mean_of_both_faces_J_per_m2": 0.53, "first_layer_above_highest_ceramic_atom_angstrom": 2.68, "first_layer_to_nearest_ceramic_atom": {"K–F": {"least_angstrom": 2.73, "mean_angstrom": 2.85, "film_atoms": 6, "film_atoms_near_the_least": 5, "near_means_within_angstrom": 0.35}, "K–Sr": {"least_angstrom": 3.87, "mean_angstrom": 4.1, "film_atoms": 6, "film_atoms_near_the_least": 5, "near_means_within_angstrom": 0.35}}, "in_the_top_angstrom_of_a_cell_of_the_bare_face": "1 F and 1 Sr", "area_angstrom2": 115.1, "film_principal_strains": [0.0249, -0.0585], "angle_as_laid_between_film_shortest_in_plane_bond_and_face_shortest_repeat_degrees": 7.6, "k_mesh": [4, 2, 1], "electron_barrier_with_HSE06_edges_eV": 1.4, "ceramic_HSE06_gap_on_its_mesh_eV": 9.11, "barrier_range_over_the_middle_atoms_eV": 0.22, "barrier_definition": "The bulk's HSE06 conduction edge, lined up on the electrostatic potential at the slab's middle atoms, less the slab's r²SCAN+rVV10 Fermi level. The range is the span of those atoms' line-ups. That span is between single sites of a thin, relaxed slab, and isn't the mean's error. In 173 test designs the innermost atoms alone moved the mean by at most about 0.25 eV.", "bulk_HSE06_and_r2SCAN_edges_seconds_on_16_CPUs": 8, "structure_relaxed_by_PET_MAD": {"cell_angstrom": [[6.113, 3.529, 0.0], [-8.151, 14.117, 0.0], [0.0, 0.0, 33.27]], "elements": ["F", "F", "F", "F", "F", "F", "F", "F", "Sr", "Sr", "Sr", "Sr", "Sr", "Sr", "Sr", "Sr", "F", "F", "F", "F", "F", "F", "F", "F", "F", "F", "F", "F", "F", "F", "F", "F", "Sr", "Sr", "Sr", "Sr", "Sr", "Sr", "Sr", "Sr", "F", "F", "F", "F", "F", "F", "F", "F", "F", "F", "F", "F", "F", "F", "F", "F", "Sr", "Sr", "Sr", "Sr", "Sr", "Sr", "Sr", "Sr", "F", "F", "F", "F", "F", "F", "F", "F", "K", "K", "K", "K", "K", "K", "K", "K", "K", "K", "K", "K", "K", "K", "K", "K", "K", "K", "K", "K", "K", "K", "K", "K"], "positions_angstrom": [[-2.031, 12.94, 5.5], [-6.106, 12.94, 5.5], [0.007, 9.411, 5.5], [-4.069, 9.411, 5.5], [2.044, 5.882, 5.5], [-2.031, 5.882, 5.5], [-4.069, 16.469, 5.5], [0.007, 2.352, 5.5], [-4.071, 11.764, 6.324], [-2.033, 15.294, 6.324], [-2.033, 8.235, 6.324], [0.004, 11.764, 6.324], [0.004, 4.706, 6.324], [2.042, 8.235, 6.324], [-6.109, 15.294, 6.324], [4.08, 4.706, 6.324], [-6.108, 10.589, 7.172], [-4.07, 14.118, 7.172], [-4.07, 7.059, 7.172], [-2.032, 10.589, 7.172], [-2.032, 3.53, 7.172], [0.005, 7.059, 7.172], [-8.145, 14.118, 7.172], [2.043, 3.53, 7.172], [-4.074, 11.764, 8.812], [-2.036, 15.293, 8.812], [-2.036, 8.234, 8.812], [0.002, 11.764, 8.812], [0.002, 4.705, 8.812], [2.039, 8.234, 8.812], [-6.111, 15.293, 8.812], [4.077, 4.705, 8.812], [-6.113, 10.588, 9.662], [-4.075, 14.117, 9.662], [-4.075, 7.059, 9.662], [-2.038, 10.588, 9.662], [-2.038, 3.529, 9.662], [0.0, 7.059, 9.662], [0.0, 0.0, 9.662], [2.038, 3.529, 9.662], [-2.041, 12.936, 10.572], [-6.13, 12.931, 10.554], [0.007, 9.415, 10.607], [-4.068, 9.412, 10.594], [2.045, 5.886, 10.608], [-2.03, 5.886, 10.608], [-4.082, 16.47, 10.573], [0.005, 2.359, 10.595], [-0.011, 14.1, 12.225], [-4.12, 14.093, 12.207], [2.051, 10.613, 12.28], [-2.038, 10.599, 12.265], [4.102, 7.059, 12.281], [0.026, 7.075, 12.29], [-2.06, 17.648, 12.225], [2.045, 3.526, 12.266], [-2.078, 12.953, 12.976], [-6.174, 12.91, 12.944], [0.016, 9.443, 13.029], [-4.078, 9.447, 13.01], [2.068, 5.886, 13.03], [-2.012, 5.901, 13.031], [-4.089, 16.434, 12.978], [0.025, 2.337, 13.011], [-4.154, 11.857, 14.063], [-2.104, 15.257, 13.97], [-2.03, 8.288, 14.084], [-0.021, 11.852, 14.086], [0.048, 4.689, 14.086], [2.076, 8.259, 14.092], [-6.073, 15.18, 14.065], [4.14, 4.645, 14.088], [-0.212, 12.731, 16.611], [1.374, 17.257, 16.28], [-3.336, 18.145, 16.608], [-1.711, 22.162, 16.723], [-5.955, 22.435, 16.771], [4.082, 12.127, 16.722], [0.951, 10.713, 20.36], [2.629, 14.849, 20.104], [-1.793, 15.429, 20.013], [-0.079, 19.552, 20.11], [-4.512, 20.164, 20.361], [-2.816, 24.251, 20.45], [-0.478, 13.06, 24.021], [1.22, 17.177, 24.021], [-3.195, 17.766, 24.021], [-1.497, 21.883, 24.021], [-5.912, 22.471, 24.021], [3.937, 12.472, 24.021], [0.88, 10.707, 27.77], [2.578, 14.824, 27.77], [-1.836, 15.413, 27.77], [-0.138, 19.53, 27.77], [-4.553, 20.118, 27.77], [-2.855, 24.236, 27.77]]}, "structure_relaxed_by_DFT": {"cell_angstrom": [[6.113, 3.529, 0.0], [-8.151, 14.117, 0.0], [0.0, 0.0, 33.27]], "elements": ["F", "F", "F", "F", "F", "F", "F", "F", "Sr", "Sr", "Sr", "Sr", "Sr", "Sr", "Sr", "Sr", "F", "F", "F", "F", "F", "F", "F", "F", "F", "F", "F", "F", "F", "F", "F", "F", "Sr", "Sr", "Sr", "Sr", "Sr", "Sr", "Sr", "Sr", "F", "F", "F", "F", "F", "F", "F", "F", "F", "F", "F", "F", "F", "F", "F", "F", "Sr", "Sr", "Sr", "Sr", "Sr", "Sr", "Sr", "Sr", "F", "F", "F", "F", "F", "F", "F", "F", "K", "K", "K", "K", "K", "K", "K", "K", "K", "K", "K", "K", "K", "K", "K", "K", "K", "K", "K", "K", "K", "K", "K", "K"], "positions_angstrom": [[-2.031, 12.94, 5.5], [-6.106, 12.94, 5.5], [0.007, 9.411, 5.5], [-4.069, 9.411, 5.5], [2.044, 5.882, 5.5], [-2.031, 5.882, 5.5], [-4.069, 16.469, 5.5], [0.007, 2.352, 5.5], [-4.071, 11.764, 6.324], [-2.033, 15.294, 6.324], [-2.033, 8.235, 6.324], [0.004, 11.764, 6.324], [0.004, 4.706, 6.324], [2.042, 8.235, 6.324], [-6.109, 15.294, 6.324], [4.08, 4.706, 6.324], [-6.108, 10.589, 7.172], [-4.07, 14.118, 7.172], [-4.07, 7.059, 7.172], [-2.032, 10.589, 7.172], [-2.032, 3.53, 7.172], [0.005, 7.059, 7.172], [-8.145, 14.118, 7.172], [2.043, 3.53, 7.172], [-4.074, 11.764, 8.812], [-2.036, 15.293, 8.812], [-2.036, 8.234, 8.812], [0.002, 11.764, 8.812], [0.002, 4.705, 8.812], [2.039, 8.234, 8.812], [-6.111, 15.293, 8.812], [4.077, 4.705, 8.812], [-6.113, 10.588, 9.662], [-4.075, 14.117, 9.662], [-4.075, 7.059, 9.662], [-2.038, 10.588, 9.662], [-2.038, 3.529, 9.662], [0.0, 7.059, 9.662], [0.0, 0.0, 9.662], [2.038, 3.529, 9.662], [-2.042, 12.934, 10.492], [-6.127, 12.933, 10.474], [0.01, 9.414, 10.529], [-4.066, 9.412, 10.514], [2.045, 5.889, 10.529], [-2.031, 5.886, 10.534], [-4.083, 16.468, 10.492], [0.005, 2.36, 10.514], [-0.003, 14.089, 12.102], [-4.108, 14.097, 12.088], [2.056, 10.613, 12.165], [-2.024, 10.59, 12.139], [4.106, 7.062, 12.164], [0.03, 7.075, 12.169], [-2.065, 17.657, 12.102], [2.046, 3.54, 12.138], [-2.077, 12.944, 12.95], [-6.168, 12.91, 12.912], [0.026, 9.448, 13.017], [-4.077, 9.454, 12.992], [2.083, 5.886, 13.016], [-1.998, 5.905, 13.021], [-4.093, 16.433, 12.95], [0.036, 2.329, 12.992], [-4.131, 11.822, 13.781], [-2.063, 15.28, 13.676], [-2.03, 8.293, 13.887], [-0.029, 11.851, 13.886], [0.054, 4.683, 13.887], [2.072, 8.254, 13.878], [-6.093, 15.219, 13.776], [4.135, 4.636, 13.886], [-0.279, 12.592, 16.556], [1.254, 17.177, 16.481], [-3.492, 18.158, 16.554], [-1.755, 22.096, 16.596], [-6.02, 22.402, 16.62], [3.998, 12.132, 16.596], [0.931, 10.676, 20.34], [2.621, 14.801, 20.151], [-1.797, 15.429, 20.036], [-0.129, 19.57, 20.149], [-4.55, 20.171, 20.339], [-2.828, 24.247, 20.365], [-0.473, 13.061, 24.025], [1.225, 17.179, 24.025], [-3.19, 17.767, 24.025], [-1.492, 21.884, 24.025], [-5.907, 22.473, 24.025], [3.942, 12.473, 24.025], [0.885, 10.708, 27.774], [2.583, 14.826, 27.774], [-1.831, 15.414, 27.774], [-0.133, 19.532, 27.774], [-4.548, 20.12, 27.774], [-2.85, 24.237, 27.774]]}, "run_times": ["search of a film's placings with PET-MAD (96 atoms): 119 s on 16 vCPUs (AMD EPYC).", "r²SCAN+rVV10 relaxation of a slab, 5 runs (24 to 96 atoms): 38 to 293 s each on 16 vCPUs (AMD EPYC, Intel Xeon).", "r²SCAN+rVV10 levels of a slab (96 atoms): 81 s on 16 vCPUs (Intel Xeon)."]}